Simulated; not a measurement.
{"formula": "LaBe13", "space_group": "Fm-3c", "property": "optical response and colour of a metal", "method": {"name": "r²SCAN", "program": "dft", "known_error": "In our tests on 21 metals, its reflectance near 633 nm missed the measured one by 4 percentage points in the median, but by 19 to 28 in copper, TiN and AuAl₂, and in an earlier test by 38 in VN."}, "notes": ["The spectrum is that of independent particles, without local fields or spin–orbit coupling. The free electrons' damping isn't calculated, but taken as 0.1 eV. The transitions between bands are smeared by 0.1 eV, and their lifetimes, which would smooth peaks and dips, are left out.", "A reflectance is a flat surface's at normal incidence, and the colour is that of its mirror reflection in daylight. They and ε are means over polarisations. The film is free-standing and has that mean ε, and the sunlight is AM1.5G. The sphere is far smaller than the wavelength, and a value for a range is a mean over photon energy. The dip is the lowest clear local minimum from 390 to 750 nm, and its place is only rough.", "r²SCAN misplaces the f levels of La, so the transitions from or to them are unreliable.", "The lowest plasmon is taken as the first energy at which ε₁ rises through zero with an ε₂ under 2, or under 5 if that zero is sharp. The strongest peak of energy loss can lie far higher. Over 8 eV ε₁ often grazes zero, so the plasmon can be many eV wide, and another zero could have counted. Its energy hasn't been tested against measurement."], "values": {"unscreened_plasma_energy_of_free_electrons_eV": 4.0, "lowest_plasmon_eV": 15.81, "interband_onset_eV": null, "reflectance_percent": {"450 nm": 47, "550 nm": 45, "633 nm": 49, "650 nm": 49}, "permittivity_at_633_nm": {"ε1": 3.0, "ε2": 17}, "dip_in_reflectance": {"wavelength_nm": 520, "reflectance_percent": 44}, "interband_ε2": {"0.5 eV": 48, "0.75 eV": 21, "1 eV": 20, "1.25 eV": 15, "1.5 eV": 15, "2 eV": 17, "3 eV": 14, "5 eV": 8.7}, "colour_CIELAB": {"L*": 73, "a*": 3, "b*": 0, "C*": 3}, "sunlight_absorbed_by_an_opaque_piece_percent": 46, "daylight_through_a_10_nm_film_percent": 29, "absorption_of_a_small_sphere_in_water_um2_per_um3": {"400 to 700 nm": 14, "700 to 1350 nm": 7.7}, "mean_interband_ε2_from_800_to_2500_nm": 20}, "structure": {"cell": {"a": 10.408}, "sites": [["La", "8a", 0.25, 0.25, 0.25], ["Be", "8b", 0, 0, 0], ["Be", "96i", 0, 0.1117, 0.175]], "relaxed_in": "r²SCAN", "starting_structure": "a calculated one from the Materials Project"}, "ground_state": {"method": "r²SCAN", "program": "dft", "energy_above_hull_meV_per_atom": 0, "magnetic_order": "none"}, "notes_on_the_results": {"notes": ["The mean ε₁ first rises through zero at 1.38 eV, but with an ε₂ of 15 that is too damped to count as a plasmon. The lowest zero that is sharp, or has little loss, is the plasmon at 15.81 eV.", "The mean ε₂ of the transitions between bands is already over 1 at 0.3 eV, the lowest energy that is looked at, so no onset is given. A clear window, in which it stays under 1 just above the plasmon, is looked for only where the plasmon lies under 5 eV.", "The absorption of a small sphere of it in water has no strong, clear peak between 0.5 and 5 eV, but rises to 62 μm² per μm³ by 5 eV. The sphere's plasmon needs ε₁ near −3.5 and a small ε₂."]}, "run_times": {"this_property": ["r²SCAN single point with independent-particle optics (28 atoms, 6×6×6 k-mesh, 119 empty bands): 10 min on 4 vCPUs (AMD EPYC)."]}}